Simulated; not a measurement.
{"property": "capture of carriers at a defect's level", "host": "monoclinic ZrO₂", "formula": "ZrO2", "space_group": "P2_1/c", "defect": "Os on a site of Zr", "symbol": "Os_Zr", "level": "(+1/0)", "series": ["Capture at the levels of Os_Zr in monoclinic ZrO₂", "Capture at the (+1/0) level of Os_Zr in monoclinic ZrO₂, alone and with a neighbouring defect", "Capture at the (+1/0) level of defects on a site of Zr in monoclinic ZrO₂", "Capture at the (+1/0) level of Os on a cation's site, in several hosts"], "method": "Every value is calculated by DFT, and not measured, in our plane-wave PAW DFT code. Each is under its method's name: the screened hybrid HSE06; DD-r²SCAN, which is r²SCAN with a share of 1/ε∞ = 0.206 of unscreened exact exchange; the middle-range hybrid HISS; or plain r²SCAN, whose gap is too narrow. The cell has 144 sites, on r²SCAN's lattice, with one mean-value k-point and smooth cutoffs centred on 510 eV (HSE06 and HISS) and 540 eV (DD-r²SCAN and r²SCAN). Each charge's start came from a search of many sites, shapes and spins in r²SCAN and HSE06. HSE06 relaxed those starts. To find two states that a downhill path joins, one charge's structure is then given the other charge and relaxed. Each method relaxed both states at those spins, and followed each along the line through the minima, with closed shells kept unpolarised. Lower electronic states were searched for at both minima's structures, and not at the other points. The points take a looser SCF tolerance than the default, which moved a test's energy by under 0.2 meV. Where the carrier leaves its orbital on the defect, the difference of the two curves is extended as a straight line. Levels have Kumagai and Oba's correction (Phys. Rev. B 89, 195205), and count from that method's own band edges. The ions beyond the cell are added, as a second vibration that a point charge displaces, to the relaxation energies, Huang–Rhys factors, light, barriers and cross-sections. Cross-sections follow Alkauskas, Yan and Van de Walle (Phys. Rev. B 90, 075202), on each method's anharmonic curves. All take HSE06's electron–phonon coupling with the bands within 26 meV of the edge, uncorrected for the cell's charge, and a point charge's Sommerfeld factor at HSE06's harmonic mean mass. That analysis is by our own code. There is no spin–orbit coupling, dispersion term, vibrational entropy or narrowing of the gap by vibrations.", "lab_check": {"result": "This kind missed most of the marks that were set before it was compared with measurements. Only its levels passed. The figures are HSE06's, mostly for Si, Ge and GaN, and no gate oxide or silicon nitride was checked.", "levels": "Passed in HSE06 and DD-r²SCAN, and missed in the other two. 55 of 57 were found, and missed by 0.13 eV on average (10% of the gap), and by up to 0.67. DD-r²SCAN's missed by 0.13, HISS's by 0.18 and r²SCAN's by 0.28. Differences within a host missed by 0.14 eV, which is 90% of their mean size, though those over 0.2 eV had the right sign in 93% of pairs. The only three in oxides (Ga₂O₃ and ZnO) were all about 0.4 eV too shallow (34 to 71% of their depth). HSE06's gaps of GaN and AlN are 8% too narrow, and the other hybrids' 5 to 16% too wide. Oxides' gaps may be further off.", "relaxation_energies": "Missed. 20 were too large by 0.17 eV on average (53% of the measured mean), as an offset and not a factor, and the other hybrids' were larger still. In GaN about 0.07 eV of that comes from how the measured ones are defined. Changes within a host were good to 28%, and those over 0.1 eV had the right sign in 96% of pairs. Ten phonon energies were 37% too low, largely as they leave out the ions beyond the cell.", "light": "Missed. All 16 energies were too low, by 0.45 eV on average (17%; DD-r²SCAN's missed by 12% and HISS's by 11%) and by up to 1.3 in ZnO, though changes over 0.2 eV within a host all had the right sign. Ten widths in GaN were within 11% on average, but their order was unreliable.", "cross_sections": "Missed badly. 30 of 44 got a value. The 16 that release under three times their relaxation energy were off by a median factor of 10, and by up to 10⁵. The other 14 were off by a median factor of about 6,000, and by up to 10¹⁰ or more, nearly all too low, as were all 7 at attractive centres.", "barriers": "Missed. The cross-sections' own had a value for only 11, which missed by 0.02 eV on average, or as much as their size. Of the 16 classical barriers on the curves, 8 were under 0.1 eV, and the rest were 0.12 to 2.3 eV. So a high barrier or a small cross-section here doesn't show that the real capture is slow."}, "known_error": "A random sample, of 69 levels of 25 defects, was repeated in HSE06 in a cell about twice as large, at one k-point. In gaps over 2 eV the levels moved by 0.3% of the gap on average, the relaxation energies by 1.5% of their mean and the barriers by 5% of theirs. In narrower gaps those were 1.3%, 7% and 27%, the last mostly in a few cases. Cross-sections typically moved under twofold, but at worst by over 10⁵ (in Ge). By the later, fuller set of those repeats, about one in nine distances between the minima, and one in seven Huang–Rhys factors, moved by 10% or more. Searching 26 crossings in all coordinates changed their barriers by about 20% of their mean, and lowered 5 by over 0.1 eV. In a small cell, VASP's HSE06 repeated 172 sums of the two relaxation energies to 0.3% of their mean in the wider gaps, and to 0.5% in the narrower. In one more it ended in another electronic state, and was 55% higher. A barrier that rests on an extended curve is rough. Searching 47 defects again, with three times the random moves, found a state that was over 0.1 eV lower at 5 of their 154 stable charges (3%), all in oxides.", "definitions": "Q is the mass-weighted distance along the straight line from the higher charge's minimum (x = 0) to the lower's (x = 1). A charge's relaxation energy is its energy at the other's structure above its own minimum. Its phonon energy is from the cell's curvature along Q about that minimum, and its Huang–Rhys factor counts the phonons in its relaxation. A barrier on the curves is the least classical energy at which the two states meet, with the carrier at its band's edge. Tunnelling or a crossing off the line can make a real activation energy far lower, and a repulsive centre's field adds to it. Marcus's is (released − λ)²/4λ, for the mean relaxation energy λ, where the two are within twofold. A capture is inverted if it releases more than the final charge's relaxation energy. Light's energies are vertical ones, between the level and that band's edge. They're given where they lie in the gap and both charges keep the carrier on the defect, and don't show that it glows. A width is at half height, for a Gaussian. It takes one vibration along the line for all those in the cell, and so is narrower than they would give wherever soft and stiff ones both take part. A cross-section is for direct capture by many phonons alone, into one final structure, and is the coefficient over √(3kT/m), with the density-of-states mass. It leaves out capture through excited or hydrogen-like states, other vibrations, Auger capture and light, so a real one can be far larger. The carrier is taken to be in its band, though many oxides trap holes by themselves. A host's atom between the sites, with an empty site beside it, has sometimes just swung aside by about 1 Å, with its bonds whole. A small v is a vacancy.", "notes_with_values_in_HSE06_unless_they_name_another_method": ["In this host HSE06 traps a hole with no defect, about 0.18 eV from its band's edge. So a defect binds one only by as much as its level is deeper than that."], "band_gap_eV": {"HSE06": 5.29, "DD-r²SCAN": 6.01, "HISS": 6.14, "r²SCAN": 4.15}, "level_above_valence_band_eV": {"HSE06": 2.77, "DD-r²SCAN": 3.13, "HISS": 3.15, "r²SCAN": 2.2}, "distance_between_the_minima_u½Å": {"HSE06": 1.42, "DD-r²SCAN": 1.41, "HISS": 1.41, "r²SCAN": 1.33}, "longest_move_of_an_atom_Å": {"HSE06": 0.13, "DD-r²SCAN": 0.13, "HISS": 0.13, "r²SCAN": 0.13}, "part_of_each_relaxation_energy_from_ions_beyond_the_cell_eV": 0.27, "states": [{"charge": 1, "net_spin_μB": 3, "structure_in_HSE06": "One Os lies on a 7-fold site of Zr, with 6 O at 1.90 to 2.04 Å.", "relaxation_energy_eV": {"HSE06": 0.85, "DD-r²SCAN": 0.87, "HISS": 0.93, "r²SCAN": 0.75}, "phonon_energy_meV": {"HSE06": 50, "DD-r²SCAN": 51, "HISS": 54, "r²SCAN": 49}, "Huang_Rhys_factor": {"HSE06": 15.0, "DD-r²SCAN": 15.0, "HISS": 15.0, "r²SCAN": 13.0}}, {"charge": 0, "net_spin_μB": 2, "structure_in_HSE06": "One Os lies on a 7-fold site of Zr, with 6 O at 1.91 to 2.15 Å.", "relaxation_energy_eV": {"HSE06": 0.84, "DD-r²SCAN": 0.87, "HISS": 0.93, "r²SCAN": 0.75}, "phonon_energy_meV": {"HSE06": 49, "DD-r²SCAN": 51, "HISS": 53, "r²SCAN": 48}, "Huang_Rhys_factor": {"HSE06": 15.0, "DD-r²SCAN": 15.0, "HISS": 16.0, "r²SCAN": 13.0}}], "electron_capture": {"reaction": "Os_Zr(+1) + e⁻ → Os_Zr(0)", "centre": "attractive", "energy_released_eV": {"HSE06": 2.52, "DD-r²SCAN": 2.88, "HISS": 2.98, "r²SCAN": 1.95}, "barrier_rests_on_an_extended_curve_in": "HSE06, DD-r²SCAN, HISS and r²SCAN", "Marcus's_barrier_eV": {"HSE06": 0.83, "DD-r²SCAN": 1.15, "HISS": 1.14, "r²SCAN": 0.48}, "emitted_light_eV": {"HSE06": 1.68, "DD-r²SCAN": 2.01, "HISS": 2.05, "r²SCAN": 1.2}, "its_width_at_0_K_eV": {"HSE06": 0.52, "DD-r²SCAN": 0.54, "HISS": 0.56, "r²SCAN": 0.5}, "absorbed_light_that_frees_the_carrier_eV": {"HSE06": 3.37, "DD-r²SCAN": 3.75, "HISS": 3.91, "r²SCAN": 2.7}, "doubts_on_the_cross_section": "An attractive centre often captures much faster through its hydrogen-like states.", "direct_multiphonon_cross_section_at_300_K_cm²": {"HSE06": 6.6e-22, "DD-r²SCAN": 8.6e-24, "HISS": 5.9e-24, "r²SCAN": 3.8e-19}, "its_range_among_the_hybrids_in_decades": 2.0, "in_HSE06": {"coupling_eV_per_u½Å": 0.0084, "coupling_taken_at": "Os_Zr(0)", "Sommerfeld_factor_at_300_K": 9.7, "coefficient_at_300_K_cm³_per_s": 4.4e-15, "cross_section_cm²": {"150 K": 3.3e-22, "450 K": 2.9e-21}, "its_activation_energy_near_300_K_eV": 0.07}}, "hole_capture": {"reaction": "Os_Zr(0) + h⁺ → Os_Zr(+1)", "centre": "neutral", "energy_released_eV": {"HSE06": 2.77, "DD-r²SCAN": 3.13, "HISS": 3.15, "r²SCAN": 2.2}, "Marcus's_barrier_eV": {"HSE06": 1.09, "DD-r²SCAN": 1.46, "HISS": 1.33, "r²SCAN": 0.7}, "emitted_light_eV": {"HSE06": 1.92, "DD-r²SCAN": 2.26, "HISS": 2.23, "r²SCAN": 1.45}, "its_width_at_0_K_eV": {"HSE06": 0.53, "DD-r²SCAN": 0.54, "HISS": 0.56, "r²SCAN": 0.5}, "absorbed_light_that_frees_the_carrier_eV": {"HSE06": 3.61, "DD-r²SCAN": 4.0, "HISS": 4.08, "r²SCAN": 2.95}, "doubts_on_the_cross_section": "In HSE06 the capture releases over three times its relaxation energy, where one vibration gives far too little, and other routes usually take over.", "direct_multiphonon_cross_section_at_300_K_cm²": {"HSE06": 3.8e-24, "DD-r²SCAN": "under 1e-24", "HISS": "under 1e-24", "r²SCAN": 3.1e-21}, "in_HSE06": {"coupling_eV_per_u½Å": 0.012, "coupling_taken_at": "Os_Zr(+1)", "Sommerfeld_factor_at_300_K": 1.0, "coefficient_at_300_K_cm³_per_s": 2.4e-17, "cross_section_cm²": {"150 K": "under 1e-24", "450 K": 3.1e-23}, "its_activation_energy_near_300_K_eV": 0.1}}, "agreement_between_methods": {"the_level_lies": {"in the gap's upper half": "HSE06, DD-r²SCAN, HISS and r²SCAN"}, "the_lower_barrier_on_the_curves_is": {"the electron's": "HSE06, DD-r²SCAN, HISS and r²SCAN"}, "the_electron's_capture_is": {"inverted": "HSE06, DD-r²SCAN, HISS and r²SCAN"}, "the_hole's_capture_is": {"inverted": "HSE06, DD-r²SCAN, HISS and r²SCAN"}, "range_of_λ_among_the_hybrids_as_percent_of_its_mean": 10}, "atoms_in_HSE06": {"orbital_that_takes_the_carrier": "By Löwdin's projections at x = 0.5 and one k-point, which can make like atoms differ, it has 71% on Os1 (mostly d) and 6% on O3 (mostly p), and 1% on the half of the atoms that is furthest from the defect.", "bonds_and_near_distances_that_change_most_Å_from_+1_to_0": ["O5–Zr3 2.528 → 2.379", "Zr2–O2 2.234 → 2.111", "O5–Os1 2.035 → 2.149", "O2–Os1 1.942 → 2.044", "O2–Zr1 2.248 → 2.175", "O3–Os1 1.943 → 2.002"], "columns": "atom | place at x = 0, in Å from the defect's middle | move to x = 1, in Å | moments at x = 0 and 1, in μB | Bader charges likewise", "nearest_atoms": ["Os1 | 0.00 0.00 0.00 | 0.01 0.01 0.00 | 2.11 1.52 | 2.46 2.09", "O1 | -1.59 1.03 -0.09 | -0.01 0.01 0.01 | 0.17 0.14 | -1.18 -1.21", "O2 | -0.96 -1.42 0.91 | -0.04 -0.09 0.01 | 0.17 0.05 | -1.20 -1.25", "O3 | -0.69 -0.75 -1.65 | -0.05 -0.07 -0.01 | 0.10 0.02 | -1.21 -1.24", "O4 | 1.55 -1.14 -0.64 | 0.01 0.00 -0.03 | 0.09 0.08 | -1.29 -1.31", "O6 | 1.08 1.40 -1.01 | 0.04 0.05 0.01 | 0.05 0.02 | -1.30 -1.31", "Zr1 | -0.29 -2.24 2.89 | -0.02 0.02 -0.03 | 0.01 0.01 | 2.73 2.73", "Zr2 | -2.79 -2.69 0.64 | 0.04 0.01 0.00 | 0.01 0.01 | 2.74 2.73", "Zr3 | -0.38 2.95 2.88 | 0.02 -0.02 -0.01 | 0.00 0.00 | 2.72 2.73"]}, "curves_in_HSE06": {"columns": "x | Q in u½Å | the cell's energy in eV above its own minimum, of Os_Zr(+1) | of Os_Zr(0). Brackets mark a point that the curve leaves out, as one charge's electrons are changing their state there or before it, and a dash one that wasn't obtained.", "points": ["-1.97 | -2.80 | 2.617 | –", "-1.47 | -2.09 | 1.414 | –", "-0.98 | -1.40 | 0.611 | (2.211)", "-0.49 | -0.69 | 0.146 | 1.246", "0.00 | 0.00 | 0.000 | 0.573", "0.25 | 0.36 | 0.037 | 0.325", "0.50 | 0.71 | 0.147 | 0.145", "0.75 | 1.07 | 0.327 | 0.036", "1.00 | 1.42 | 0.577 | 0.000", "1.49 | 2.12 | 1.264 | 0.142", "2.01 | 2.85 | 2.268 | 0.604", "2.53 | 3.59 | 3.579 | 1.407", "3.06 | 4.36 | 5.255 | 2.611"]}, "host_crystal": {"primitive_cell_Å": ["5.1534 0.0000 -0.0098", "0.0000 5.2249 0.0000", "-0.8617 0.0000 5.2606"], "supercell_matrix": [[-1, -2, -1], [1, -2, 1], [-2, 1, 1]], "nearest_image_Å": 12.5, "means_over_directions_in_r²SCAN": {"optical_permittivity": 4.86, "static_permittivity": 20.1, "mean_longitudinal_optical_phonon_meV": 87}, "masses_of_one_band_and_valley_in_HSE06": {"electron": {"density_of_states": 3.1, "harmonic_mean": 1.4}, "hole": {"density_of_states": 3.3, "harmonic_mean": 2.6}}}, "run_times": ["HSE06 relaxation and search for lower electronic states in our DFT code, 3 runs (144 atoms): 23 to 61 s each on one H100.", "HSE06 in our DFT code: both charges' relaxations, the points of both curves, and the searches for lower electronic states (144 atoms): 260 s on one H100.", "HSE06 relaxation of the perfect supercell, and band edges in the primitive cell, in our DFT code (144 atoms): 16 s on one H200.", "HSE06 electron–phonon couplings with the band edges in our DFT code (144 atoms): 179 s on one H100.", "DD-r²SCAN in our DFT code: both charges' relaxations, the points of both curves, and the searches for lower electronic states (144 atoms): 335 s on one H100.", "DD-r²SCAN relaxation of the perfect supercell, and band edges in the primitive cell, in our DFT code (144 atoms): 24 s on one H200.", "HISS in our DFT code: both charges' relaxations, the points of both curves, and the searches for lower electronic states (144 atoms): 333 s on one H100.", "HISS relaxation of the perfect supercell, and band edges in the primitive cell, in our DFT code (144 atoms): 33 s on one H200.", "r²SCAN in our DFT code: both charges' relaxations, the points of both curves, and the searches for lower electronic states (144 atoms): 930 s on 32 vCPUs (AMD EPYC).", "r²SCAN relaxation of the perfect supercell, and band edges in the primitive cell, in our DFT code (144 atoms): 12 s on 32 vCPUs (AMD EPYC)."]}